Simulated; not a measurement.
{"formula": "Sr2AlNbO6", "space_group": "Fm-3m", "property": "a calculation that gave no result", "of": {"calculation": "a search for hops in a learned potential", "settings": {"ion": "O", "by": "interstitial"}}, "method": {"name": "a search for hops in a learned potential, for the crystal as relaxed in r²SCAN", "program": "UPET 0.3.1, and the DFT code"}, "notes": ["The remaining notes are on the crystal's structure and ground state.", "In a wide-gap oxide of Ti, V, Nb, Ta, Mo or W, the gap in r²SCAN is typically 0 to 15% below the measured edge of absorption, by our tests."], "structure": {"cell": {"a": 7.788}, "sites": [["Sr", "8c", 0.25, 0.25, 0.25], ["Al", "4a", 0, 0, 0], ["Nb", "4b", 0.5, 0.5, 0.5], ["O", "24e", 0.2455, 0, 0]], "relaxed_in": "r²SCAN", "starting_structure": "a calculated one from the Materials Cloud three-dimensional crystals database, as copied in the data set Massive Atomic Diversity"}, "ground_state": {"method": "r²SCAN", "program": "dft", "energy_above_hull_meV_per_atom": 0, "magnetic_order": "none"}, "notes_on_the_results": {"notes": ["No barrier is given for interstitial O, since the search in the learned potential failed to reach the saddle of a hop that may decide the barrier, and a second search, in PET-OMat, gave no sound path either. So DFT had no sound path to calculate. The search ran in the learned potential PET-MAD, in a supercell of 80 atoms that repeats every 11.0 Å, with the crystal's lattice held. The interstitial and its saddles were then relaxed again in a cell of 320 atoms (15.6 Å), whose energies are given. The potential has no notion of charge. The interstitial is at (0.00, 0.13, 0.29), with 1 Nb at 1.99 Å and 1 O at 1.45 Å. Energies are counted from the interstitial's lowest form. The lowest hops are one in which 2 atoms move together, by 1.09 and 1.09 Å, with its saddle at 0.29 eV; another in which 2 atoms move together, by 1.09 and 1.09 Å, at 0.67 eV; one in which 2 atoms move together, by 2.75 and 1.09 Å, at 0.69 eV; one in which 2 atoms move, but not in step, by 2.45 and 1.09 Å, at 0.69 eV; one in which 2 atoms move, but not in step, by 3.73 and 1.09 Å, at 0.69 eV. Of 31 candidate hops, 10 were followed to a saddle. The search dropped 6 of the 31 beforehand, for lying over about 5 eV halfway or for sliding to another resting place. As the potential relaxes them, without DFT, the hops that it followed to a saddle cross the crystal in all three directions at 0.69 eV, which is at best an upper limit. That figure doesn't count as a value. Halfway along, and roughly relaxed by the potential in the smaller cell, one hop whose saddle wasn't reached lies at 0.06 eV. The search broke down there, so that is no result. Its band had its highest image at 26.25 eV when given up, which is no result either. The search was then repeated with PET-OMat as the potential. As the potential relaxes them, without DFT, the hops that it followed to a saddle cross the crystal in all three directions at 1.09 eV, which is at best an upper limit. That figure doesn't count as a value. Halfway along, and roughly relaxed by the potential in the smaller cell, one hop whose saddle wasn't reached lies at 0.29 eV. The search broke down there, so that is no result. Its band had its highest image at 25.00 eV when given up, which is no result either. Every barrier, place, length and energy here, but the perfect crystal's, comes from structures that the learned potential relaxed and DFT didn't. Fixed settings of the search for hops, unless a run says otherwise: BFGS relaxes the defect's forms to 0.015 eV/Å or for 150 steps, whichever comes first. Each hop is first relaxed halfway along, in up to 5 of the roomiest ways past the atoms in between. Only hops that may bear on a barrier, and a few more, get a band, by one of those ways. Another way gets one only if its middle lies below that band's top, so a lower way can be missed. A band starts with 5 to 9 images between its ends, and has springs of 1 eV/Å² and the improved tangent. FIRE moves it to 0.3 eV/Å or for 25 steps, and then, with its top image climbing and looser limits for the others, to 0.04 eV/Å or for 80 steps. A band that passes a resting place is split there. A top image that hasn't settled is then moved on its own, by BFGS. A hop is given up if its ends relax to other places, if over 0.12 eV/Å is left on its top image, or if an atom jumps over 2.2 Å between images. In a larger cell BFGS relaxes each form and saddle to 0.01 eV/Å or for 110 steps, with a saddle kept from moving along its unstable mode, or along its band if none is found. It counts as lost there if its fastest atom's distance to one of its 4 nearest neighbours changes by over 0.3 Å. Any band still running 120 minutes into the search is stopped, and so is any relaxation at 180 minutes. Fixed settings of the denser bands in PET-MAD: up to 12 hops that still have no saddle, and may decide the easiest path or the barrier that was asked for, get such bands from two starts, and keep the lower. Those have 7 to 35 images between their ends, whatever number the run has set, and springs of 5 eV/Å². FIRE moves them whole for up to 250 steps, and only then do their top images climb, by BFGS. They are given up 220 minutes into the search, and in this potential the search's other two limits on time are 180 minutes longer than usual. Within one search, any second potential only recalculates the energies, with no atom moved, and its figures aren't given here."]}, "run_times": {"this_calculation": ["The learned potential PET-MAD, relaxations and nudged elastic bands for an interstitial's hops, then single points of the smaller cell in PET-OMat (81 atoms, at least 10 paths, minima and saddles relaxed again with 321 atoms): 4.8 h on 16 vCPUs (AMD EPYC).", "The learned potential PET-OMat, relaxations and nudged elastic bands for an interstitial's hops, then single points of the smaller cell in PET-MAD (81 atoms, at least 8 paths, minima and saddles relaxed again with 321 atoms): 4.0 h on 16 vCPUs (AMD EPYC).", "Together these used 142 vCPU-hours."]}}